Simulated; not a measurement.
{"formula": "ZrCo2", "space_group": "P6_3/mmc", "property": "magnetic ground state among collinear orders", "method": {"name": "r²SCAN", "program": "dft", "known_error": "On metals of V to Ni other than oxides and halides in our tests, it told rightly whether a magnet has a net moment or is an antiferromagnet in 82 of 96, made strong magnets' net moments 14% too large on average, and gave moments to 13 of 22 that have no magnetic order. Its competing phases and elements may have used any of our builds. Put on one zero, their energies agreed within 0.13 meV per atom in nine of ten, but about one magnetic run in fifty ended in another state."}, "notes": ["The moments are spins alone, and a site's is that within a sphere whose radius is about 0.4 of its atom's shortest bond.", "A label such as Co1 counts that element's sites, in the structure's order.", "Moments that are too large can reverse the polarisation's sign, as they do in iron.", "r²SCAN puts the magnetic metals Cr, Fe and Co too low in energy beside many of their compounds, so one that has been made can seem unstable, most of all where that element is among its competing phases.", "In our tests r²SCAN made most magnetic metals' net moments too large, a few by over half. A weak moment can be several times too large, and even a large one may not be real."], "caution": "Some of these results are doubtful; see the notes after them.", "structure": {"cell": {"a": 4.898, "c": 8.076}, "sites": [["Zr", "4f", "1/3", "2/3", 0.0621], ["Co", "2a", 0, 0, 0], ["Co", "6h", 0.8321, 0.6642, 0.25]], "relaxed_in": "r²SCAN", "starting_structure": "a calculated one from the Alexandria database"}, "values": {"magnetic_order": "ferromagnetic", "kind_of_order_is_decided_in_this_method": true, "net_moment_μB_per_formula_unit": 2.32, "magnetisation_T": 0.64, "site_moments_μB": {"Zr": -0.36, "Co1": 1.63, "Co2": 1.55}, "spin_polarisation_at_fermi_level_percent": -37, "list_of_orders": [{"order": "parallel spins", "energy_meV_per_magnetic_atom": 0}, {"order": "spins opposed in none of the Co2–Co2 pairs at 2.43 Å, 2/3 at 2.47 Å and 1/3 of the Co1–Co2 pairs at 2.47 Å", "energy_meV_per_magnetic_atom": 18.5}, {"order": "spins opposed in 2/3 of the Co2–Co2 pairs at 2.43 Å, none at 2.47 Å and none of the Co1–Co2 pairs at 2.47 Å", "energy_meV_per_magnetic_atom": 42}]}, "ground_state": {"method": "r²SCAN", "program": "dft", "energy_above_hull_meV_per_atom": 46}, "notes_on_the_results": {"notes": ["By their coarse meshes of k-points, the list's energies can be several meV off.", "The polarisation is averaged over about 0.1 eV, and is negative since it favours the minority spin.", "Another structure of this formula, a measured one (COD 1532069) in space group Fd-3m, lies 12 meV per atom below the crystal.", "The opposed moments on Zr are too small to count in the order's name, and over 0.5 μB they would make it ferrimagnetic.", "This is the lowest state found from 12 collinear starts. The list's distances and energies, per Co, are from rougher runs with fewer k-points, on the structure relaxed from parallel spins. With the two compared states relaxed and with the full k-points, the best other state lies 4.1 meV per Co higher. The list leaves out further states, from +49 up.", "The best other state, which lay at +18.5 meV per Co in the rougher runs, has relaxed into a structure that differs from the ground state's by a strain of up to 2.5% and shifts of up to 0.07 Å. A start with parallel spins that is relaxed from there reaches no clearly lower form."]}}